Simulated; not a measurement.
{"formula": "Cu2AuGa", "space_group": "Pmmn", "property": "Bader charges", "method": {"name": "r²SCAN, with Bader's analysis of the density", "program": "our DFT code", "known_error": "In our tests on over 100 crystals, our DFT code's and VASP's mean charges of an element differed by 0.01 e in the median, and by about 0.3 e at most, in perchlorates, where our DFT code's match a calculation with all the electrons."}, "notes": ["A Bader charge is not an oxidation state: in a salt it's usually smaller, and in an alloy it also counts how the atoms share the space.", "Our own script averages the atoms' charges, and gives any maximum of the density on a bond between two like atoms of a non-metal or metalloid to those atoms.", "Electrons between the atoms, as in an electride, count as an atom's unless the density has a maximum there.", "The values leave out spin–orbit coupling."], "values": {"mean_charges_e": {"Cu": 0.12, "Au": -0.72, "Ga": 0.48}, "mean_basin_volumes_Å3": {"Cu": 11.7, "Au": 19.3, "Ga": 12.5}}, "structure": {"origin_choice": 2, "cell": {"a": 4.28, "b": 5.405, "c": 4.773}, "sites": [["Cu", "4e", 0.25, 0.005, 0.1507], ["Au", "2a", 0.25, 0.25, 0.6498], ["Ga", "2b", 0.25, 0.75, 0.6928]], "relaxed_in": "r²SCAN", "starting_structure": "a calculated one from the Open Quantum Materials Database"}, "ground_state": {"method": "r²SCAN", "program": "our DFT code", "energy_above_hull_meV_per_atom": 6, "magnetic_order": "none"}, "run_times": {"this_property": ["Our DFT code, r²SCAN single point with Bader charges (8 atoms, 784 k-points): 34 s on 4 vCPUs (AMD EPYC)."]}}